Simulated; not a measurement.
{"formula": "VCrCo", "space_group": "P4/nmm", "property": "magnetic ground state among collinear orders", "method": {"name": "r²SCAN", "program": "dft", "known_error": "On metals of V to Ni other than oxides and halides in our tests, it told rightly whether a magnet has a net moment or is an antiferromagnet in 82 of 96, made strong magnets' net moments 14% too large on average, and gave moments to 13 of 22 that have no magnetic order. Its competing phases and elements may have used any of our builds. Put on one zero, their energies agreed within 0.13 meV per atom in nine of ten, but about one magnetic run in fifty ended in another state."}, "notes": ["The moments are spins alone, and a site's is that within a sphere whose radius is about 0.4 of its atom's shortest bond.", "r²SCAN puts the magnetic metals Cr, Fe and Co too low in energy beside many of their compounds, so one that has been made can seem unstable, most of all where that element is among its competing phases.", "Plain r²SCAN's moments in the antiferromagnetic metals that we tested were about right where the measured ones are large, but 1 to 2 μB too high where those are about 2 μB or less. Plain r²SCAN also gives moments, small or large, to many metals that have no magnetic order."], "caution": "Some of these results are doubtful; see the notes after them.", "structure": {"origin_choice": 2, "cell": {"a": 2.912, "c": 8.61}, "sites": [["V", "2c", 0.25, 0.25, 0.2402], ["Cr", "2c", 0.25, 0.25, 0.5836], ["Co", "2c", 0.25, 0.25, 0.9156]], "relaxed_in": "r²SCAN", "starting_structure": "a calculated one from the Alexandria database"}, "values": {"magnetic_order": "antiferromagnetic", "kind_of_order_is_decided_in_this_method": true, "net_moment_μB_per_formula_unit": 0.0, "site_moments_μB": {"V": [0.89, -0.89], "Cr": [1.88, -1.88], "Co": [1.73, -1.73]}, "list_of_orders": [{"order": "the ground state's order (spins opposed in all of the Cr–Cr pairs at 2.43 Å, all of the Co–V pairs at 2.44 Å and none of the Co–Co pairs at 2.50 Å)", "energy_meV_per_magnetic_atom": -22}, {"order": "spins opposed in all of the Cr–Cr pairs at 2.43 Å, half of the Co–V pairs at 2.44 Å and none of the Co–Co pairs at 2.50 Å (0.4 to 0.7 μB on V and 1.5 μB on Cr)", "energy_meV_per_magnetic_atom": -19.0}, {"order": "spins opposed in all of the Cr–Cr pairs at 2.43 Å, none of the Co–V pairs at 2.44 Å and none of the Co–Co pairs at 2.50 Å (0.3 μB on V and 1.5 μB on Cr)", "energy_meV_per_magnetic_atom": -14.4}, {"order": "parallel spins (0.2 μB on V and no moment on Cr)", "energy_meV_per_magnetic_atom": 0}]}, "ground_state": {"method": "r²SCAN", "program": "dft", "energy_above_hull_meV_per_atom": 71}, "notes_on_the_results": {"notes": ["By their coarse meshes of k-points, the list's energies can be several meV off.", "Spins are opposed in all of the Co–V pairs at 2.46 Å and in all of the Cr–Cr pairs at 2.51 Å.", "This is the lowest state found from 25 collinear starts. The list's distances and energies, per V or Cr or Co atom, are from rougher runs with fewer k-points, on the structure relaxed from parallel spins. With the two compared states relaxed and with the full k-points, this state lies 35 meV per V or Cr or Co atom below parallel spins. The list leaves out further states, from +32 up."]}}